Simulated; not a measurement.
{"formula": "C10H6Cl4CuF2N2", "space_group": "P-1", "property": "relaxed structure and formation energy", "method": {"name": "r²SCAN+rVV10", "program": "dft", "known_error": "On molecular and organic crystals with hydrogen in our tests, none with a Hubbard U, it put 14 formation energies 0.1 eV per atom below their measured enthalpies, and made volumes 5% too small, on average. Its competing phases and elements may have used any of our builds. Put on one zero, their energies agreed within 0.13 meV per atom in nine of ten, but about one magnetic run in fifty ended in another state."}, "notes": ["The hull is built from a list of measured and predicted phases of these elements, in the same method. Most of those were relaxed by a learned potential and then loosely by DFT, which in a few left the potential's cell as it was.", "In our tests the cohesive energies of 22 transition metals missed by 0.4 eV per atom on average, and a compound carries its elements' errors in proportion.", "The formation energy leaves out zero-point energy, which matters with so much hydrogen.", "The cohesive energy is relative to free atoms, and not to free molecules.", "An organic compound can lie far above the hull and still keep, since its bonds change only over high barriers.", "The groups are judged by their atoms' distances, and leave out bonds to metals.", "A label such as C1 counts that element's sites, in the structure's order.", "The formation energy is relative to fcc Cu, graphite, N₂ molecules, H₂ molecules, Cl₂ molecules and F₂ molecules.", "Our list of phases has no other structure of this formula, so none was compared.", "r²SCAN binds monovalent Cu in halides too weakly against divalent Cu and the metal, by 0.3 to 0.5 eV for each Cu atom in our tests against measurement. So it makes the real CuCl, CuBr and CuI unstable, and halides with less Cu too stable.", "Without a U, the gap in r²SCAN+rVV10 of a compound with moments on an open d shell can be several times too narrow.", "r²SCAN+rVV10 can choose the wrong magnetic order, or give one to a crystal that really has none."], "caution": "Some of these results are doubtful; see the notes after them.", "values": {"formation_energy_eV_per_atom": -0.291, "energy_above_hull_meV_per_atom": 272, "cohesive_energy_eV_per_atom": 4.77, "band_gap_eV": 1.54, "gap_is_direct": false, "least_direct_gap_eV": 1.56, "density_g_per_cm3": 2.03, "volume_Å3_per_atom": 13.01, "magnetic_order": "antiferromagnetic", "kind_of_order_is_decided_in_this_method": true, "net_moment_μB_per_formula_unit": 0.0, "covalent_groups_of_non_metals_per_formula_unit": {"C5H3ClFN": 2}, "dimensions_of_bonding": 0, "is_polar": false, "nearest_neighbours_Å": {"C–H": 1.08, "C–N": 1.33, "C–F": 1.34, "C–Cl": 1.72, "Cu–N": 2.03, "Cu–Cl": 2.26}, "neighbours": {"Cu": "2 N at 2.03 and 2.04 Å (174° apart) and 3 Cl (1 at 2.26, 1 at 2.32 and 1 at 2.62 Å) [CuN₂Cl₃ square pyramid; 1 more Cl at 3.10 Å]", "C1 and C8": "1 H at 1.08 Å, 1 N at 1.34 Å and 1 C at 1.38 Å (N–C–C 120 to 121°)", "C2 and C10": "1 F at 1.34 Å and 2 C at 1.38 Å", "C3 and C6": "1 N at 1.33 Å, 1 C at 1.39 Å (N–C–C 123 to 124°) and 1 Cl at 1.72 Å", "C4, C5, C7 and C9": "1 H at 1.08 Å and 2 C at 1.38 to 1.39 Å (C–C–C 117 to 119°)", "N1 and N2": "2 C at 1.33 to 1.34 Å (119° apart) and 1 Cu at 2.03 to 2.04 Å", "H1, H2, H3, H4, H5 and H6": "1 C at 1.08 Å", "Cl1 and Cl3": "1 C at 1.72 Å", "Cl2": "2 Cu at 2.32 and 2.62 Å (94° apart)", "Cl4": "1 Cu at 2.26 Å", "F1 and F2": "1 C at 1.34 Å"}, "shortest_distances_of_other_pairs_Å": {"Cu–C": 2.9, "Cu–Cu": 3.62}, "lowest_mixture_of_other_formulas": [{"formula": "C", "share_of_atoms": 0.373}, {"formula": "NH4Cl", "space_group": "P-43m", "share_of_atoms": 0.36, "formation_energy_eV_per_atom": -0.706, "structure_is_from": "the Materials Project"}, {"formula": "CuCl2", "space_group": "C2/m", "share_of_atoms": 0.12, "formation_energy_eV_per_atom": -0.804, "structure_is_from": "the Materials Project"}, {"formula": "CF4", "space_group": "C2/c", "share_of_atoms": 0.1, "formation_energy_eV_per_atom": -2.036, "structure_is_from": "the Materials Project"}, {"formula": "C2Cl6", "space_group": "Pnma", "share_of_atoms": 0.027, "formation_energy_eV_per_atom": -0.301, "structure_is_from": "the Materials Project"}, {"formula": "N2", "space_group": "P4_2/mnm", "share_of_atoms": 0.02, "formation_energy_eV_per_atom": -0.047, "structure_is_from": "the Materials Project"}], "energy_above_that_mixture_meV_per_atom": 272}, "structure": {"cell": {"a": 7.299, "b": 8.711, "c": 10.383, "alpha": 86.92, "beta": 84.3, "gamma": 82.22}, "sites": [["Cu", "2i", 0.1278, 0.3825, 0.1191], ["C", "2i", -0.0078, 0.3497, 0.7242], ["C", "2i", 0.089, 0.2588, 0.6288], ["C", "2i", 0.1356, 0.5581, 0.642], ["C", "2i", 0.2136, 0.318, 0.5367], ["C", "2i", 0.2365, 0.4723, 0.5433], ["C", "2i", 0.2524, 0.0918, 0.9902], ["C", "2i", 0.3331, 0.988, 0.8975], ["C", "2i", 0.3822, 0.2964, 0.8855], ["C", "2i", 0.4434, 0.0435, 0.7941], ["C", "2i", 0.4689, 0.1982, 0.7914], ["N", "2i", 0.018, 0.4985, 0.7315], ["N", "2i", 0.2708, 0.2421, 0.9833], ["H", "2i", 0.1052, 0.6955, 0.2029], ["H", "2i", 0.2869, 0.249, 0.4593], ["H", "2i", 0.3272, 0.5264, 0.4711], ["H", "2i", 0.3116, 0.8671, 0.9072], ["H", "2i", 0.4001, 0.4181, 0.8831], ["H", "2i", 0.4876, 0.0336, 0.2793], ["Cl", "2i", 0.127, 0.0262, 0.1263], ["Cl", "2i", 0.1474, 0.6336, 0.9697], ["Cl", "2i", 0.1536, 0.7524, 0.6454], ["Cl", "2i", 0.3876, 0.3637, 0.2234], ["F", "2i", 0.0599, 0.1103, 0.6263], ["F", "2i", 0.4191, 0.7455, 0.3047]], "relaxed_in": "r²SCAN+rVV10", "before_relaxation": {"source": "a measured one from the Crystallography Open Database", "space_group": "P-1", "cell": {"a": 7.431, "b": 8.779, "c": 10.589, "alpha": 87.15, "beta": 82.23, "gamma": 82.29}, "sites": [["Cu", "2i", 0.1229, 0.384, 0.1161], ["C", "2i", 0.0018, 0.3485, 0.725], ["C", "2i", 0.0958, 0.2611, 0.6274], ["C", "2i", 0.138, 0.5556, 0.6403], ["C", "2i", 0.2126, 0.3208, 0.5332], ["C", "2i", 0.2358, 0.4741, 0.5387], ["C", "2i", 0.2531, 0.0919, 0.9884], ["C", "2i", 0.3381, 0.9862, 0.8976], ["C", "2i", 0.3802, 0.2941, 0.8812], ["C", "2i", 0.4495, 0.0414, 0.7948], ["C", "2i", 0.4706, 0.1954, 0.7899], ["N", "2i", 0.0253, 0.4966, 0.7323], ["N", "2i", 0.2684, 0.2414, 0.9802], ["H", "2i", 0.0789, 0.6953, 0.2134], ["H", "2i", 0.2747, 0.2604, 0.4674], ["H", "2i", 0.3137, 0.5205, 0.4768], ["H", "2i", 0.3206, 0.8831, 0.9058], ["H", "2i", 0.3961, 0.3976, 0.8748], ["H", "2i", 0.4916, 0.0234, 0.2691], ["Cl", "2i", 0.1242, 0.0276, 0.1237], ["Cl", "2i", 0.1447, 0.6329, 0.9678], ["Cl", "2i", 0.1561, 0.7495, 0.6458], ["Cl", "2i", 0.3741, 0.3664, 0.2152], ["F", "2i", 0.0691, 0.1117, 0.6252], ["F", "2i", 0.418, 0.7492, 0.3075]]}}, "measured": ["Measured at 170 K: a = 7.431 Å, b = 8.779 Å, c = 10.589 Å, α = 87.15°, β = 82.23° and γ = 82.29° (Puttreddy et al., CrystEngComm, 2018; COD 7230211). The relaxed volume is 4.1% smaller. In the measured cell, the relaxed fractional coordinates put every atom but H within 0.14 Å of its measured place, and every H within 0.22 Å. A measured place of H is often rough, above all where it was found with X-rays, which hardly see H and put it too near the atom that it is bonded to."], "notes_on_the_results": {"notes": ["DFT reaches this structure both by itself and after a learned potential has taken the relaxation's first steps. No distortion of lower symmetry was looked for, except any that an order of spins or orbitals brings, so the crystal may be unstable against one.", "Some of its opposed spins lie within one molecule or ion, so they may only be paired there, with no long-range order.", "Through its 2 N and 3 Cl, Cu shares an edge with 1 Cu. That count leaves out C and F.", "The strongest bonds, judged by their lengths, form separate Cu₂C₂₀N₄H₁₂Cl₈F₄ groups, and the shortest contact between those is H–Cl at 2.52 Å. Between atoms other than H it is Cl–F at 3.05 Å.", "The band gap is indirect, from the zone-boundary point k = (0.5, 0.5, 0.5) to the zone-boundary point k = (0, 0.5, 0.5). The least direct gap lies at the zone-boundary point k = (0.5, 0.5, 0). Here k is in the reciprocal axes of the conventional cell."]}, "run_times": {"relaxation_and_ground_state": ["The learned potential PET-MAD, first guess at the structure, which DFT may not use (50 atoms): 22 s on 4 vCPUs (Intel Xeon).", "r²SCAN+rVV10 single point, 24 runs: from 8 s (50 atoms, 12 k-points, light settings) to 37 s (100 atoms, 6 k-points, spin-polarised, light settings) on 16 vCPUs, summing to 7.9 min.", "r²SCAN+rVV10 relaxation, 5 runs (50 atoms, spin-polarised): from 14 s (18 k-points, 2 steps) to 54 s (60 k-points, 2 steps) on 16 vCPUs (AMD EPYC), summing to 3.0 min.", "r²SCAN+rVV10 single point with band energies, 2 runs (50 atoms, 60 k-points, spin-polarised): 73 s (bands at 45 k-points) and 86 s (bands at 66 k-points) on 16 vCPUs (AMD EPYC).", "Together these used 3.6 vCPU-hours."]}}